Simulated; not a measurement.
{"formula": "WMoSe4", "space_group": "P-6m2", "property": "Seebeck coefficient against doping and temperature", "of": {"carriers": "electrons"}, "method": {"name": "Boltzmann equation at a constant relaxation time, on r²SCAN's bands with spin–orbit coupling and without rVV10", "program": "The DFT code and BoltzTraP2 26.3.1", "known_error": "In our tests on 18 doped crystals with gaps under 1 eV in r²SCAN, it missed 76 measured coefficients by 24 μV/K in the median, and nine in ten by under 100. Our checks add no k-points between the lines that a note describes, so a value can occasionally be off by several times what they show, above all where many bands cross near an edge, as in a supercell."}, "notes": ["Each mass is that of one parabolic band with as many electrons and the same conductivity or Seebeck coefficient. Those are of the electrons alone, and count the undoped crystal's own among them.", "The values without an axis are for grains of all orientations side by side.", "While one sign of carrier conducts, the coefficient depends on how the relaxation time changes with energy, and not on its length. The second set of values has scattering in proportion to the density of states, which in doped crystals missed measurements by more, nearly always falling short, and sometimes had the wrong sign.", "The highest power factor is sought among the dopings of 10¹⁷ to 10²¹ per cm³ that give the coefficient the carriers' own sign, and leave the Fermi level within 0.5 eV of the gap.", "Doping only moves the Fermi level in the static crystal's bands, which is crude at 10²¹ per cm³. Phonon drag and polarons are left out, and whether the crystal can be so doped or so heated isn't calculated."], "caution": "Some of these results are doubtful; see the notes after them.", "structure": {"cell": {"a": 3.302, "c": 13.122}, "sites": [["W", "1a", 0, 0, 0], ["Mo", "1d", "1/3", "2/3", 0.5], ["Se", "2g", 0, 0, 0.3736], ["Se", "2h", "1/3", "2/3", 0.1269]], "relaxed_in": "r²SCAN+rVV10", "starting_structure": "a calculated one from the Alexandria database"}, "values": {"net_doping_per_cm3": [1e+18, 1e+19, 1e+20, 1e+21], "seebeck_coefficient_microvolt_per_K": {"300 K": [-563, -368, -197, -72], "600 K": [-684, -487, -294, -123], "900 K": [-538, -538, -344, -158]}, "seebeck_coefficient_with_scattering_by_density_of_states_microvolt_per_K": {"300 K": [-466, -271, -102, -38], "600 K": [-587, -390, -203, -67], "900 K": [-277, -452, -266, -98]}, "seebeck_coefficient_by_axis_microvolt_per_K": {"a": {"300 K": [-568, -373, -203, -74], "600 K": [-690, -492, -299, -126], "900 K": [-501, -541, -349, -162]}, "c": {"300 K": [-552, -357, -184, -66], "600 K": [-671, -473, -281, -115], "900 K": [-642, -528, -334, -150]}}, "conductivity_over_relaxation_time_1e18_per_ohm_m_s": {"300 K": [0.047, 0.47, 4.5, 38], "600 K": [0.04, 0.4, 3.9, 34], "900 K": [0.045, 0.34, 3.3, 29]}, "conductivity_over_relaxation_time_by_axis_1e18_per_ohm_m_s": {"a": {"300 K": [0.047, 0.47, 4.6, 41], "600 K": [0.042, 0.42, 4.1, 37], "900 K": [0.05, 0.36, 3.5, 32]}, "c": {"300 K": [0.047, 0.47, 4.4, 31], "600 K": [0.036, 0.36, 3.5, 28], "900 K": [0.035, 0.28, 2.8, 23]}}, "undoped_seebeck_coefficient_microvolt_per_K": {"600 K": -162, "900 K": -87}, "undoped_seebeck_coefficient_with_scattering_by_density_of_states_microvolt_per_K": {"600 K": 235, "900 K": 243}, "undoped_seebeck_coefficient_by_axis_microvolt_per_K": {"a": {"600 K": -51, "900 K": -1}, "c": {"600 K": -535, "900 K": -436}}, "undoped_conductivity_over_relaxation_time_1e18_per_ohm_m_s": {"600 K": 0.00066, "900 K": 0.03}, "undoped_conductivity_over_relaxation_time_by_axis_1e18_per_ohm_m_s": {"a": {"600 K": 0.00076, "900 K": 0.036}, "c": {"600 K": 0.00045, "900 K": 0.018}}, "undoped_carriers_of_each_sign_per_cm3": {"600 K": 9200000000000000.0, "900 K": 4.7e+17}, "fermi_level_above_the_conduction_band_bottom_eV": {"300 K": [-0.09, -0.03, 0.04, 0.16], "600 K": [-0.27, -0.15, -0.02, 0.14], "900 K": [-0.45, -0.29, -0.1, 0.11]}, "conductivity_mass_in_electron_masses": {"300 K": [0.6, 0.6, 0.62, 0.75], "600 K": [0.7, 0.71, 0.72, 0.84], "900 K": [0.84, 0.84, 0.86, 0.98]}, "seebeck_mass_in_electron_masses": {"300 K": [1.7, 1.7, 2.0, 2.5], "600 K": [2.2, 2.2, 2.3, 2.3], "900 K": [2.2, 2.2, 2.2, 2.2]}, "highest_power_factor_over_relaxation_time_1e10_W_per_m_K2_s": {"300 K": 23, "600 K": 54, "900 K": 73}, "doping_at_that_power_factor_per_cm3": {"300 K": 4e+20, "600 K": 6e+20, "900 K": 8e+20}, "seebeck_coefficient_at_that_power_factor_microvolt_per_K": {"300 K": -116, "600 K": -155, "900 K": -173}, "gap_of_these_bands_eV": 0.98}, "ground_state": {"method": "r²SCAN+rVV10", "program": "dft", "energy_above_hull_meV_per_atom": 1, "magnetic_order": "none"}, "notes_on_the_results": {"notes": ["The undoped crystal's own electrons and holes change the coefficient by 10 μV/K or more up to 10¹⁸ per cm³ at 900 K, and the second set's often at heavier doping and lower temperature too. Those values hang on the gap, and on giving electrons and holes the same relaxation time. r²SCAN usually makes a gap too narrow. HSE06 gives these bands a gap of 1.30 eV.", "The bands have a gap of 0.98 eV, against a gap of 1.05 eV without spin–orbit coupling.", "The sums count the calculated bands' states within 1.2 eV of the band edges, with BoltzTraP2's limit on the Fermi function's argument (fd._FD_XMAX) set to 60. For the second set, our script finds the mean squared velocity at each energy in bins of 0.005 meV, on up to eight randomly shifted k-meshes.", "BoltzTraP2 interpolated the bands from 273 k-points that symmetry leaves distinct, and misses further points near the edges by about 1 meV. The crystal's lattice planes lie up to 13.1 Å apart, so each k-point near a band edge was put on a line of 12 across the zone, at right angles to those planes. As a check, the sums were repeated with lines of half as many, and with a Fourier series that is smoother from one line to the next, each time with other random shifts. That changes the given tables of Seebeck coefficients and conductivities by 5% or less, with a coefficient's size taken as at least 86 μV/K and at most 500.", "The undoped values hang on the gap, and the coefficient above all on the assumption that electrons and holes have the same relaxation time. At 600 and 900 K the two sets disagree even in its sign, so the bands alone don't settle it. At 600 K they hold only for a perfect crystal, since a real one's defects can outnumber so few carriers. At 300 K so few carriers cross the gap that they aren't given.", "The remaining notes are on the crystal's structure and ground state.", "At its size, the gap in r²SCAN+rVV10 is typically 20 to 40% too narrow, by our tests, and can be under half the real one."]}, "run_times": {"this_property": ["r²SCAN single point, 2 runs (6 atoms): 7 s (98 k-points) and 10 s (363 k-points) on 4 vCPUs (AMD EPYC).", "r²SCAN single point with band energies, 2 runs (6 atoms, 98 k-points): 7 s (bands at 70 k-points) and 16 s (bands at 18 k-points) on 4 vCPUs.", "r²SCAN+SOC single point with band energies, 2 runs (6 atoms, 98 k-points): 27 s (bands at 32 k-points) and 96 s (bands at 177 k-points) on 4 vCPUs.", "r²SCAN+SOC single point with band energies (6 atoms, 98 k-points, bands at 102 k-points): 19 s on 16 vCPUs (AMD EPYC).", "BoltzTraP2, band interpolation and Boltzmann transport, 3 runs (6 atoms, 14 bands): from 19 s (156 irreducible k-points) to 31 s (273 irreducible k-points) on 4 vCPUs (Intel Xeon), summing to 74 s.", "Together these used 21 vCPU-minutes."]}}